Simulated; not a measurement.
{"formula": "HoCrTeO6", "space_group": "P-31c", "property": "altermagnetism and spin splitting", "method": {"name": "r²SCAN+U (U = 1 eV on Cr)", "program": "our DFT code", "known_error": "Its classing of a given order agreed with a second analysis for all 137 antiferromagnets in our tests, so it is as sure as the calculated order and structure."}, "notes": ["These values belong to the calculated collinear order, which may well not be the real one, and another order would have others.", "The class leaves out the moments of the 4f electrons that are held in the core, and so holds only while those have no order of their own.", "The values leave out spin–orbit coupling.", "The remaining notes are on the crystal's structure and ground state.", "Ho is calculated as trivalent, with its 4f electrons held in the core, so their moment and levels are left out. Its PAW file is pslibrary's, regenerated with an added f projector that was set by agreement with VASP.", "In our tests on oxides, the gap in r²SCAN with a U missed measured ones by 0.5 eV on average, and was about as often too wide as too narrow.", "The ground state's values with spin–orbit coupling are our DFT code's without it, plus the changes that VASP finds in r²SCAN+U, since our DFT code can't add it with our PAW files that hold 4f electrons in the core.", "r²SCAN+U can choose the wrong magnetic order, or give one to a crystal that really has none."], "caution": "The crystal's structure or ground state is in some doubt; see the notes after the results.", "structure": {"cell": {"a": 5.113, "c": 9.656}, "sites": [["Ho", "2b", 0, 0, 0], ["Cr", "2c", "1/3", "2/3", 0.25], ["Te", "2d", "2/3", "1/3", 0.25], ["O", "12i", 0.009, 0.3642, 0.6395]], "relaxed_in": "r²SCAN+U (U = 1 eV on Cr)", "starting_structure": "a calculated one from the Materials Project"}, "values": {"is_altermagnet_without_4f_moments": false, "largest_spin_moment_within_a_sphere_without_4f_moments_μB": 2.42}, "ground_state": {"method": "r²SCAN+U", "program": "our DFT code", "energy_above_hull_meV_per_atom": 0, "magnetic_order_without_4f_moments": "antiferromagnetic"}, "notes_on_the_results": {"notes": ["In the calculated order, spins are opposed in 2/3 of the Cr–Cr pairs at 5.11 Å and in 1/3 at 5.66 Å. The real crystal's pattern can be another.", "It isn't an altermagnet, since a translation takes one spin's atoms to the other's, which makes the two spins' bands the same at every k-point. None of the orders that were searched is one.", "The remaining notes are on the crystal's structure and ground state.", "Learned potentials relaxed some other structures of this formula and put them higher, and DFT didn't calculate them, so one may still be lower."]}}